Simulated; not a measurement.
{"material": "Hf0.5Zr0.5O2 with Sc on 6.25% of the cation sites and compensating vacancies on 1.56% of the O sites, as a (001) film at +1% biaxial strain", "wanted": "its permittivity, stiffness and piezoelectric constants", "series": ["Hf0.5Zr0.5O2 with 2 X on cation sites and 1 anion vacancy, in a cell of 32 formula units, as a (001) film at +1% strain: the element X changes", "Hf0.5Zr0.5O2 with 2 Sc on cation sites and 1 anion vacancy, in a cell of 32 formula units, as a (001) film: the strain changes", "Fluorite oxides with 2 Sc on cation sites and 1 anion vacancy, in a cell of 32 formula units, as a (001) film at +1% strain: the host changes"], "method": "Plane-wave PAW DFT in our DFT code, at 0 K, in a neutral periodic cell of 32 formula units, Hf15Zr15Sc2O63, with a smooth cutoff centred at 570 eV (510 in HSE06). Structures were searched with the learned potential PET-MAD, and relaxed on the forces of r²SCAN+rVV10. The cations are in one fixed quasi-random arrangement. Vacancies and guest anions are on the lowest sites that a search of each stress-free phase found. The search for the tetragonal phase leans against forms in which Hf and Zr lose their eighth bond, so such a form can lie lower. The film is a bulk cell with no surfaces, whose plane is held at this strain from the same composition's stress-free polar phase (positive is tensile). It can stretch and shear out of that plane. The other phases are clamped to that plane, each in the lowest of the orientations that fit it best. One that wasn't found may last in an orientation that fits less well. Values in r²SCAN, PBEsol and LDA are each relaxed again in that functional, on its own lattice. Gaps are between the last filled and the first empty level on four k-points that include Γ, after a search for lower electronic states, and HSE06's are on the r²SCAN+rVV10 structures. Optical permittivities and Born charges are by perturbation theory, on k-points that our DFT code refines. The ions' harmonic response, the stiffness and the Berry phases are by finite differences on the k-point (¼, ¼, ¼).", "definitions": "Permittivities are relative and at fixed strain, stiffnesses are at fixed field, and piezoelectric constants are the proper ones. All are those of one domain, with no part from moving walls, hopping defects or a change of phase. Axes 1, 2 and 3 are x, y and z, which lie along or near each cell's a, b and c. In the polar phase a is the long axis, and c points along the polarisation as counted from the fluorite structure. The tetragonal phase has a cell like the fluorite's, and its fourfold axis is that of its largest shift, which is usually a. d33f is along the normal of the film, with the plane across it clamped. A mean is a third of the trace. Stiffnesses are the slopes of the stress in the strained state, and C13 is that of σ3. The effective polar frequency is that at which one vibration with all the Born charges' strength would give the ions' part of the permittivity. The shifts are means along axis 3, for a field or a strain along it, and linearity is tested only there. Coordinations are Hoppe's effective ones.", "known_errors": ["Mean errors of r²SCAN+rVV10 against measurements at room temperature, with marks that were set beforehand: monoclinic and polar fluorites' static permittivity, 17% on 4 values (mark 25%); bulk yttria-stabilised zirconia's static permittivity, 21% on 4 values (mark 20%) and 44% on 1 change with doping, which misses; doped tetragonal and cubic films' static permittivity, 41% on 6 values (mark 25%), which misses; yttria-stabilised zirconia's optical permittivity, 9% on 1 value (mark 10%).", "For HfO2 and its alloys alone, the sizes were off by these amounts: static permittivity −31 to +145% (8 values).", "For ZrO2 and its alloys alone, the sizes were off by these amounts: static permittivity −11 to +27% (6 values); optical permittivity +9% (1 value).", "Laboratories differ by up to about half on these permittivities. Stiffnesses, piezoelectric constants, strained films and uncompensated vacancies weren't checked against measurements.", "Against denser k-meshes, in one or two doped cells, the semilocal permittivities, stiffnesses and e33 moved by 0.2% at most, and the shears' e by under 2%, but the one k-point splits tetragonal HfO2's two equal principal values by up to 6%.", "In 16 polar cells VASP, along our DFT code's patterns of shifts, differed on average by 2.9% in the ions' part of ε33, 3.7% in e33 and 0.6% in C33.", "In 3 doped hafnias, the standard deviation between two or three quasi-random arrangements was 0 to 2% in the monoclinic phase's mean static permittivity, 1 to 5% in the polar one's, 18 to 39% in the tetragonal one's and 7 to 43% in e33.", "In 5 doped zirconias, the standard deviation between two or three quasi-random arrangements was 0 to 1% in the monoclinic phase's mean static permittivity, 1 to 10% in the polar one's, 2 to 7% in the tetragonal one's and 3 to 32% in e33."], "phases": {"polar orthorhombic (Pca2₁)": {"mean_static_permittivity": {"r²SCAN+rVV10": 23.6, "r²SCAN": 24.4, "PBEsol": 25.0, "LDA": 23.4}, "static_permittivity_normal_to_the_film": {"r²SCAN+rVV10": 24.9, "r²SCAN": 25.8, "PBEsol": 25.9, "LDA": 24.2}, "static_permittivity_11_22_33": {"r²SCAN+rVV10": [20.5, 25.4, 24.9], "r²SCAN": [20.9, 26.6, 25.8], "PBEsol": [21.8, 27.4, 25.9], "LDA": [20.6, 25.5, 24.2]}, "mean_optical_permittivity": {"r²SCAN+rVV10": 4.85, "r²SCAN": 4.82, "PBEsol": 5.27, "LDA": 5.28}, "e33_C_per_m2": {"r²SCAN+rVV10": -1.61, "r²SCAN": -1.51, "PBEsol": -1.56, "LDA": -1.69}, "e31_C_per_m2": {"r²SCAN+rVV10": -1.85, "r²SCAN": -2.21, "PBEsol": -1.82, "LDA": -1.38}, "e32_C_per_m2": {"r²SCAN+rVV10": -1.58, "r²SCAN": -1.63, "PBEsol": -1.54, "LDA": -1.44}, "e15_C_per_m2": {"r²SCAN+rVV10": -0.33, "r²SCAN": -0.4, "PBEsol": -0.34, "LDA": -0.24}, "e24_C_per_m2": {"r²SCAN+rVV10": 0.59, "r²SCAN": 0.57, "PBEsol": 0.62, "LDA": 0.65}, "d33f_pm_per_V": {"r²SCAN+rVV10": -4.31, "r²SCAN": -4.02, "PBEsol": -4.34, "LDA": -4.57}, "C11_C22_C33_GPa": {"r²SCAN+rVV10": [334, 382, 374], "r²SCAN": [305, 378, 376], "PBEsol": [322, 366, 359], "LDA": [365, 386, 371]}, "C23_C13_C12_GPa": {"r²SCAN+rVV10": [120, 99, 121], "r²SCAN": [119, 89, 107], "PBEsol": [118, 99, 118], "LDA": [127, 118, 140]}, "C44_C55_C66_GPa": {"r²SCAN+rVV10": [84, 79, 112], "r²SCAN": [82, 73, 107], "PBEsol": [78, 74, 106], "LDA": [83, 84, 116]}, "gap_eV": {"r²SCAN+rVV10": 3.86, "r²SCAN": 3.95, "PBEsol": 3.49, "LDA": 3.44, "HSE06": 5.01}, "lattice_constants_A": {"r²SCAN+rVV10": [5.293, 5.09, 5.044], "r²SCAN": [5.309, 5.101, 5.059], "PBEsol": [5.285, 5.084, 5.035], "LDA": [5.239, 5.046, 4.991]}, "what_explains_them_in_r²SCAN+rVV10": {"angles_deg": [89.8, 89.8, 90.0], "volume_per_cation_site_A3": 33.97, "density_g_per_cm3": 7.856, "by_element": {"Sc": {"coordination": 6.1, "bond_A": 2.144, "bader_charge_e": 2.12, "mean_born_charge_e": 3.92, "shift_against_O_pm_per_MV_per_cm": 1.02, "shift_against_O_pm_per_percent_of_strain": -1.55}, "Hf": {"coordination": 6.7, "bond_A": 2.136, "bader_charge_e": 2.73, "mean_born_charge_e": 5.21, "shift_against_O_pm_per_MV_per_cm": 0.79, "shift_against_O_pm_per_percent_of_strain": -1.1}, "Zr": {"coordination": 6.6, "bond_A": 2.148, "bader_charge_e": 2.69, "mean_born_charge_e": 5.3, "shift_against_O_pm_per_MV_per_cm": 0.87, "shift_against_O_pm_per_percent_of_strain": -1.16}, "O": {"coordination": 3.4, "bond_A": 2.142, "bader_charge_e": -1.36, "mean_born_charge_e": -2.63}}, "mean_stress_in_the_plane_GPa": 4.4, "anions'_mean_polar_shift_A": 0.264, "vacancies'_and_guest_anions'_sites": [{"what": "anion vacancy", "bonded_sites": ["Hf", "Sc", "Zr"], "nearest_dopant_A": 2.0}], "effective_polar_frequency_per_cm": 299, "ions'_part_of_the_permittivity_33": {"linear": 20.1, "between fields of ±1 MV/cm": 20.1}, "with_the_ions_clamped": {"e33_C_per_m2": 0.58, "C33_GPa": 425}, "ions'_part_of_e33_C_per_m2": {"linear": -2.2, "between strains of ±0.5%": -2.2}}}, "tetragonal (P4₂/nmc)": {"not_found": "It relaxed to a structure nearer to the polar phase. It ended 0.08 Å rms from the pure polar phase, with 0 atoms over 0.7 Å from its sites, and 6% of the way to another variant of it."}, "monoclinic (P2₁/c)": {"orientation": "It has its long axis (when stress-free) along the film's normal and its twofold axis in the film's plane.", "mean_static_permittivity": {"r²SCAN+rVV10": 18.8, "r²SCAN": 19.3, "PBEsol": 19.8, "LDA": 18.7}, "static_permittivity_normal_to_the_film": {"r²SCAN+rVV10": 15.8, "r²SCAN": 16.3, "PBEsol": 16.6, "LDA": 15.6}, "static_permittivity's_principal_values": {"r²SCAN+rVV10": [15.5, 20.3, 20.6], "r²SCAN": [16.0, 20.9, 21.0], "PBEsol": [16.4, 21.4, 21.7], "LDA": [15.4, 20.0, 20.7]}, "mean_optical_permittivity": {"r²SCAN+rVV10": 4.71, "r²SCAN": 4.68, "PBEsol": 5.1, "LDA": 5.11}, "gap_eV": {"r²SCAN+rVV10": 3.95, "r²SCAN": 4.01, "PBEsol": 3.54, "LDA": 3.48, "HSE06": 5.08}, "lattice_constants_A": {"r²SCAN+rVV10": [5.293, 5.09, 5.231], "r²SCAN": [5.309, 5.101, 5.26], "PBEsol": [5.285, 5.084, 5.239], "LDA": [5.239, 5.046, 5.192]}, "what_explains_them_in_r²SCAN+rVV10": {"angles_deg": [99.0, 90.0, 90.0], "volume_per_cation_site_A3": 34.8, "density_g_per_cm3": 7.67, "by_element": {"Sc": {"coordination": 6.2, "bond_A": 2.137, "bader_charge_e": 2.11, "mean_born_charge_e": 3.88, "shift_against_O_pm_per_MV_per_cm": 0.5}, "Hf": {"coordination": 6.7, "bond_A": 2.132, "bader_charge_e": 2.72, "mean_born_charge_e": 5.14, "shift_against_O_pm_per_MV_per_cm": 0.45}, "Zr": {"coordination": 6.7, "bond_A": 2.144, "bader_charge_e": 2.68, "mean_born_charge_e": 5.22, "shift_against_O_pm_per_MV_per_cm": 0.45}, "O": {"coordination": 3.4, "bond_A": 2.138, "bader_charge_e": -1.35, "mean_born_charge_e": -2.59}}, "mean_stress_in_the_plane_GPa": 3.3, "vacancies'_and_guest_anions'_sites": [{"what": "anion vacancy", "bonded_sites": ["Hf", "Sc", "Zr"], "nearest_dopant_A": 2.0}], "effective_polar_frequency_per_cm": 339, "ions'_part_of_the_permittivity_33": {"linear": 11.3, "between fields of ±1 MV/cm": 11.3}}}}, "changes": {"from": "Hf0.5Zr0.5O2 with Sc on 6.25% of the cation sites and compensating vacancies on 1.56% of the O sites, as a (001) film at 0% biaxial strain", "the polar phase's static permittivity normal to the film": {"r²SCAN+rVV10": 0.6, "r²SCAN": 0.8, "PBEsol": 0.7, "LDA": 0.5, "methods_agree_on_the_sign": "yes"}, "the polar phase's e33, in C/m²": {"r²SCAN+rVV10": -0.3, "r²SCAN": -0.33, "PBEsol": -0.3, "LDA": -0.26, "methods_agree_on_the_sign": "yes"}, "the polar phase's d33 with its plane clamped, in pm/V": {"r²SCAN+rVV10": -0.95, "r²SCAN": -1.03, "PBEsol": -1.0, "LDA": -0.91, "methods_agree_on_the_sign": "yes"}, "the monoclinic phase's static permittivity normal to the film, with its long axis (when stress-free) along the film's normal and its twofold axis in the film's plane": {"r²SCAN+rVV10": 0.3, "r²SCAN": 0.4, "PBEsol": 0.4, "LDA": 0.3, "methods_agree_on_the_sign": "yes"}}, "r²SCAN+rVV10_structure_of_the_polar_phase": {"cell_A": [[10.587, 0.0, 0.0], [0.0, 10.181, 0.0], [0.028, 0.042, 10.087]], "fractional_positions": {"Sc": "0.9845 0.9954 0.9972; 0.7769 0.4702 0.7380", "Hf": "0.9837 0.9901 0.5028; 0.0174 0.7602 0.2505; 0.9838 0.4926 0.4975; 0.0170 0.2556 0.7515; 0.7348 0.7563 0.5011; 0.7341 0.2565 0.4985; 0.4983 0.7645 0.7406; 0.5143 0.7586 0.2496; 0.4873 0.4918 0.0017; 0.4866 0.4906 0.5027; 0.5181 0.2603 0.7516; 0.2655 0.9907 0.2477; 0.2323 0.7591 0.0009; 0.2310 0.7580 0.4990; 0.2331 0.2588 0.0020", "Zr": "0.0133 0.7567 0.7541; 0.9828 0.4925 0.9979; 0.0166 0.2563 0.2471; 0.7669 0.9899 0.7499; 0.7688 0.9949 0.2540; 0.7428 0.7675 0.0181; 0.7651 0.4927 0.2520; 0.7367 0.2580 0.0012; 0.4848 0.9928 0.9964; 0.4844 0.9953 0.4976; 0.5143 0.2592 0.2499; 0.2590 0.9941 0.7503; 0.2666 0.4901 0.7508; 0.2658 0.4930 0.2501; 0.2333 0.2575 0.4991", "O": "0.8603 0.8536 0.8766; 0.8830 0.8532 0.6260; 0.8665 0.8557 0.3782; 0.8849 0.8568 0.1303; 0.9157 0.5950 0.8240; 0.8192 0.5890 0.5669; 0.9348 0.5915 0.3197; 0.8158 0.5919 0.0716; 0.8718 0.3469 0.8733; 0.8878 0.3509 0.6217; 0.8634 0.3570 0.3747; 0.8855 0.3603 0.1246; 0.9331 0.0871 0.8131; 0.8146 0.0869 0.5678; 0.9346 0.0911 0.3254; 0.8180 0.0935 0.0756; 0.6146 0.8594 0.8745; 0.6308 0.8907 0.6263; 0.6136 0.8899 0.3763; 0.6349 0.8983 0.1275; 0.5753 0.6520 0.5868; 0.6830 0.6612 0.3227; 0.5730 0.6571 0.0724; 0.6187 0.3967 0.8743; 0.6358 0.3862 0.6235; 0.6144 0.3938 0.3760; 0.6350 0.3925 0.1257; 0.6790 0.1523 0.8251; 0.5663 0.1585 0.5717; 0.6818 0.1597 0.3226; 0.5655 0.1594 0.0697; 0.3595 0.8569 0.8713; 0.3787 0.8584 0.6197; 0.3629 0.8554 0.3715; 0.3876 0.8564 0.1215; 0.4439 0.5937 0.8244; 0.3232 0.5962 0.5755; 0.4354 0.5931 0.3258; 0.3207 0.5932 0.0716; 0.3683 0.3566 0.8757; 0.3877 0.3577 0.6260; 0.3657 0.3593 0.3765; 0.3848 0.3572 0.1248; 0.4352 0.0869 0.8158; 0.3154 0.0909 0.5690; 0.4331 0.0901 0.3186; 0.3187 0.0898 0.0682; 0.1135 0.8904 0.8761; 0.1320 0.8915 0.6248; 0.1144 0.8940 0.3764; 0.1392 0.8887 0.1285; 0.1812 0.6549 0.8240; 0.0692 0.6560 0.5726; 0.1827 0.6590 0.3231; 0.0665 0.6590 0.0716; 0.1165 0.3935 0.8746; 0.1361 0.3931 0.6250; 0.1138 0.3923 0.3742; 0.1370 0.3947 0.1243; 0.1847 0.1621 0.8218; 0.0674 0.1564 0.5723; 0.1852 0.1586 0.3186; 0.0699 0.1611 0.0698"}}, "run_times": ["one phase's search with PET-MAD, and its r²SCAN+rVV10 relaxations in our DFT code, 3 runs (95 atoms): 752 to 953 s each on 4 vCPUs (AMD EPYC).", "one phase's search with PET-MAD, and its r²SCAN+rVV10 relaxations in our DFT code, 3 runs (95 atoms): 1,273 to 1,340 s each on 8 vCPUs (AMD EPYC).", "one phase's r²SCAN+rVV10 relaxations in our DFT code as a clamped film, with starts and steps from PET-MAD, 3 runs (95 atoms): 159 to 462 s each on 8 vCPUs (AMD EPYC).", "r²SCAN+rVV10 relaxations and responses to fields and strains, for 2 phases, in our DFT code (95 atoms): 2,841 s on 16 vCPUs (AMD EPYC).", "the phases relaxed again in r²SCAN, in our DFT code, with steps from PET-MAD (95 atoms): 228 s on 8 vCPUs (AMD EPYC).", "r²SCAN relaxations and responses to fields and strains, for 2 phases, in our DFT code (95 atoms): 1,525 s on 16 vCPUs (AMD EPYC).", "the phases relaxed again in PBEsol, in our DFT code, with steps from PET-MAD (95 atoms): 85 s on 8 vCPUs (AMD EPYC).", "PBEsol relaxations and responses to fields and strains, for 2 phases, in our DFT code (95 atoms): 1,541 s on 16 vCPUs (Intel Xeon).", "the phases relaxed again in LDA, in our DFT code, with steps from PET-MAD (95 atoms): 106 s on 8 vCPUs (AMD EPYC).", "LDA relaxations and responses to fields and strains, for 2 phases, in our DFT code (95 atoms): 1,018 s on 16 vCPUs (AMD EPYC).", "HSE06 single points in our DFT code, with a search for lower electronic states (95 atoms): 32 s on one H200."]}